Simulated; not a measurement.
{"material": "amorphous Si₅₅K₃₀B₁₅ oxide", "nominal_atomic_percent": {"B": 6.06, "K": 12.12, "O": 59.6, "Si": 22.22}, "how_its_cells_were_made": "The learned potential PET-MAD-S 1.6 cooled 6 melts of about 99 atoms (starting temperature 4200 to 4500 K) at 120 K/ps, with its pressure corrected to DFT's, to 45% of their starting temperature, and then to 300 K in a few ps. VASP, in r²SCAN+rVV10 without spin, then relaxed each glass's atoms and volume at 0 K. Springs kept the hot anions from pairing. So fast a quench leaves more disorder than a real glass has, and the composition may really crystallise or unmix.", "cell": "Number 3 of 6. One cell's values scatter about the glass's.", "atoms_in_the_cell": {"B": 6, "K": 12, "O": 59, "Si": 22}, "structure": {"method": "A learned potential's quench, last relaxed in r²SCAN+rVV10 by our DFT code.", "cubic_cell_side_angstrom": 11.378, "positions_angstrom": {"B": [[6.4, 1.2, 8.97], [9.22, 8.49, 10.75], [4.87, 0.73, 10.95], [3.17, 0.75, 5.64], [8.75, 5.24, 5.51], [7.12, 6.43, 0.71]], "K": [[4.03, 5.44, 0.14], [4.77, 10.39, 2.77], [2.77, 7.78, 9.7], [9.21, 8.21, 3.54], [7.22, 6.48, 8.64], [5.04, 2.81, 4.09], [1.64, 3.28, 3.79], [6.22, 6.03, 3.44], [4.55, 3.73, 7.99], [7.39, 3.06, 0.39], [0.48, 9.2, 0.39], [9.27, 2.98, 7.97]], "O": [[9.97, 4.68, 0.32], [10.57, 0.08, 8.39], [8.88, 3.9, 5.1], [6.84, 2.32, 8.45], [9.53, 2.25, 3.08], [7.48, 1.75, 4.58], [3.9, 0.08, 10.26], [9.3, 5.4, 6.87], [3.93, 0.51, 4.63], [1.11, 4.73, 1.05], [10.1, 9.18, 9.78], [6.78, 5.54, 11.2], [2.16, 1.64, 8.66], [6.4, 7.61, 1.02], [8.64, 11.31, 10.25], [5.99, 1.18, 10.34], [8.54, 10.08, 7.86], [1.47, 8.9, 7.25], [2.62, 5.23, 9.27], [4.82, 5.03, 5.45], [2.54, 6.39, 5.75], [11.26, 2.45, 0.62], [0.79, 8.17, 4.78], [9.05, 11.14, 3.82], [4.68, 7.88, 5.41], [6.64, 10.14, 0.36], [1.09, 0.26, 11.07], [2.01, 10.61, 9.06], [7.25, 3.75, 2.88], [9.18, 9.39, 0.63], [2.03, 1.35, 1.92], [0.07, 5.75, 5.48], [10.49, 7.83, 6.75], [10.89, 6.61, 1.91], [1.59, 6.01, 3.32], [0.2, 5.92, 8.19], [11.0, 0.29, 1.97], [9.85, 7.22, 10.99], [6.26, 11.36, 8.26], [8.28, 6.34, 1.55], [2.86, 2.09, 6.1], [7.19, 10.77, 5.74], [11.04, 10.32, 5.96], [6.41, 8.84, 7.25], [7.85, 8.37, 10.28], [3.95, 9.44, 7.62], [4.58, 6.8, 7.52], [9.32, 0.88, 6.21], [2.46, 11.19, 6.43], [3.71, 3.4, 1.88], [0.35, 1.52, 6.59], [1.32, 3.75, 7.43], [8.27, 6.26, 4.88], [0.32, 3.96, 9.88], [5.19, 8.35, 10.12], [2.02, 7.24, 0.96], [8.4, 0.49, 1.4], [4.63, 1.06, 0.92], [2.71, 2.15, 10.96]], "Si": [[10.7, 6.2, 6.87], [9.71, 6.2, 0.84], [9.53, 0.72, 2.55], [0.26, 8.83, 6.2], [9.47, 10.49, 9.11], [4.91, 8.33, 7.0], [0.7, 1.11, 1.01], [1.68, 2.19, 7.24], [8.23, 0.44, 5.09], [6.4, 8.61, 11.05], [1.28, 6.6, 4.79], [1.12, 6.23, 1.75], [1.23, 4.75, 8.74], [4.15, 6.35, 5.94], [2.49, 10.12, 7.62], [0.04, 3.96, 0.09], [7.05, 10.33, 7.33], [8.19, 10.66, 0.32], [3.32, 2.1, 1.1], [8.25, 3.05, 3.84], [2.36, 0.67, 9.99], [10.71, 0.3, 6.79]]}}, "density": {"method": "The volume that VASP's r²SCAN+rVV10 gave after the learned potential's quench.", "known_error": "It was 4% from the measured density (root mean square) in 45 oxide glasses and dense films.", "g_per_cm3": 2.36}, "thermal_conductivity": {"method": "Calculated by the harmonic theory of Allen and Feldman, in r²SCAN+rVV10 without spin, by our plane-wave PAW DFT code. That relaxed the cell's atoms again at its volume, to 0.003 eV/Å, and found its force constants by perturbation theory, at 500 eV and Γ. They were interpolated to 4×4×4 wavevectors, with the long-ranged forces of the Born charges. A mode's diffusivity sums its couplings to the others by the heat flux, and we gave that sum's delta function a Gaussian's standard deviation of 1.4 meV, which is four spacings of the lower half of the modes. The modes have Bose–Einstein statistics, and the structure is frozen at every temperature. Anharmonicity, the long free paths of sound waves, any electrons' heat and a film's interfaces are left out.", "known_error": "It usually reads low, and it failed its check on films. For about 55 bulk oxide glasses at room temperature, it gave a median 0.8 of the measured value, and 0.65 to 1.1 for eight in ten. About a quarter of those were measured as diffusivities, which we multiplied by our own heat capacities. For 19 oxide and nitride films the median was 0.8 too, but that range was 0.5 to 1.6, and it predicted the changes between one laboratory's films no better than assuming none. In–Zn and In–Ga–Zn oxides read 0.45 to 0.75, and no oxide of Hf or Zr could be checked. Other temperatures are nearly unchecked, and the cold values can be much lower still, as Si₃N₄'s was at 100 K.", "at_300_k_w_per_m_k": 0.594, "along_x_y_and_z_at_300_k_w_per_m_k": [0.525, 0.624, 0.634], "by_temperature_w_per_m_k": {"100 K": 0.338, "150 K": 0.436, "200 K": 0.505, "250 K": 0.555, "300 K": 0.594, "400 K": 0.65, "500 K": 0.685, "600 K": 0.709}}, "dielectric_response": {"method": "Perturbation theory in r²SCAN+rVV10 by our DFT code, on a shifted 2×2×2 mesh, with the ions' part from the harmonic modes at Γ. One soft mode can dominate that part in a cell.", "known_error": "These weren't themselves checked against measurements. In 356 oxide cells both constants were a median 2% above those of a method in VASP, whose static constant erred by about 25% against measured oxides. That one was 1.6 to 1.8 times too high for five of nine films with much La or Zr, and only 0.4 to 0.6 of the four highest measured constants, those of Nb₂O₅, SrTa₂O₆, LaLuO₃ and a bismuth borate.", "electronic_dielectric_constant": 2.25, "static_dielectric_constant": 5.91, "mean_born_charges_e": {"B": 2.05, "K": 1.18, "O": -1.59, "Si": 3.06}}, "run_times": ["r²SCAN+rVV10 relaxation, perturbation theory with a field and Allen–Feldman sums in our DFT code (99 atoms): 381 s on 16 vCPUs (AMD EPYC)."]}